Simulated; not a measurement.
{"formula": "Rb2CrTe3O12", "space_group": "R-3m", "property": "electric field gradients and quadrupole couplings", "method": {"name": "r²SCAN", "program": "dft", "known_error": "In our tests on 74 crystals, none a known magnet or with a U, 83 quadrupole couplings lay typically 10% from the measured ones, but small ones can be far off, and in four salts with nearly degenerate d orbitals Fe's Mössbauer splittings were mostly 1.6 to 3 times too large."}, "notes": ["The gradients are for atoms at rest. Vzz is the tensor's principal value of largest size. A coupling is the size of eQVzz/h, for the isotope's tabulated quadrupole moment Q (Stone, IAEA, INDC(NDS)-0833, 2021). A site's number counts its element's sites in the structure's order.", "Spin–orbit coupling is left out, which can move the gradients at and beside Te. In our tests it moved some heavy elements' by next to nothing, and Bi's in Bi₂Se₃ by over half.", "The remaining notes are on the crystal's structure and ground state.", "r²SCAN can choose the wrong magnetic order, or give one to a crystal that really has none."], "caution": "The crystal's structure or ground state is in some doubt; see the notes after the results.", "values": {"sites": {"Rb": {"Vzz_1e21_V_per_m2": 0.59, "asymmetry": 0.36, "Vzz_axis": "at 72° to its shortest bond (to O)", "isotope": "87Rb", "quadrupole_coupling_size_MHz": 1.9, "highest_NQR_line_MHz": 0.971}, "Cr": {"Vzz_1e21_V_per_m2": -7.16, "asymmetry": 0.74, "isotope": "53Cr", "quadrupole_coupling_size_MHz": 26.0, "highest_NQR_line_MHz": 14.1}, "Te": {"Vzz_1e21_V_per_m2": -22.0, "asymmetry": 0.12}, "O1": {"Vzz_1e21_V_per_m2": 14.3, "asymmetry": 0.39, "isotope": "17O", "quadrupole_coupling_size_MHz": 8.84, "highest_NQR_line_MHz": 2.58}, "O2": {"Vzz_1e21_V_per_m2": 13.8, "asymmetry": 0.58, "isotope": "17O", "quadrupole_coupling_size_MHz": 8.56, "highest_NQR_line_MHz": 2.43}}}, "structure": {"cell": {"a": 7.169, "c": 17.097}, "sites": [["Rb", "6c", 0, 0, 0.3691], ["Cr", "3a", 0, 0, 0], ["Te", "9d", 0.5, 0, 0.5], ["O", "18h", 0.1279, 0.8721, 0.9394], ["O", "18h", 0.1314, 0.8686, 0.1941]], "relaxed_in": "r²SCAN", "starting_structure": "a guess, made by putting other elements into another crystal's structure, and relaxing or resizing it with learned potentials"}, "ground_state": {"method": "r²SCAN", "program": "dft", "energy_above_hull_meV_per_atom": 0, "magnetic_order": "antiferromagnetic"}, "notes_on_the_results": {"notes": ["The gradients are those of the magnetic state, whose order, uneven filling of the orbitals or slight distortion can give a site a gradient or an asymmetry that the structure's symmetry forbids. Where it makes a site's atoms differ, the largest is given. Vzz runs from −22.0 to −16.1 at Te and from +12.9 to +14.3 at O1. An NQR line leaves out the hyperfine field of that order, which would split it.", "The remaining notes are on the crystal's structure and ground state.", "In its magnetic order, a distortion strains the crystal by up to 0.4% and shifts atoms by up to 0.03 Å, which is averaged out in the structure that is given.", "Without a U, the gap in r²SCAN of a compound with moments on an open d shell can be several times too narrow."]}, "run_times": {"this_property": ["r²SCAN single point with electric field gradients (36 atoms, 81 k-points, spin-polarised): 62 s on 16 vCPUs (Intel Xeon)."]}}